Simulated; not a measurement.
{"formula": "BaAg2MgV2O8", "space_group": "P-3", "property": "point defect", "of": {"defect": "Sr on Ag's site"}, "method": {"name": "r²SCAN supercell at one k-point, searched from several starting structures in PBEsol, corrected for its size, and set against HSE06's band edges", "program": "VASP 6.6.1, with our DFT code for the band edges and the permittivity, and pydefect 0.10.1 for the correction"}, "notes": ["Charges from +1 to −3 were calculated, in a supercell of 84 atoms whose images lie 9.5 Å apart. There, at one mean-value k-point, away from Γ, VASP relaxed 20 defect structures with PBEsol, and then, with r²SCAN, the best at each charge that the defect held. A relaxation stops, often at its first step in the second functional, once it is predicted to gain under 4 meV more in the first or 8 meV in the second, and that gain is counted. One that runs out of steps may have up to 50 meV left. The size correction (after Kumagai and Oba) uses a static permittivity of 10.4 to 16.7 by axis.", "Each charge's spin was chosen at a k-point that splits degenerate levels, and in PBEsol unless another came close there, so a higher one may be the true one. Only the nearest neighbours are listed, so longer bonds may be left out.", "The remaining notes are on the crystal's structure and ground state.", "r²SCAN puts Cu's and Ag's filled d levels too high, so such a compound's gap is typically 0.8 to 1.5 eV too narrow, and can close."], "caution": "Some of these results are doubtful; see the notes after them.", "structure": {"cell": {"a": 5.509, "c": 7.215}, "sites": [["Ag", "2d", "1/3", "2/3", 0.3175], ["Ba", "1a", 0, 0, 0], ["Mg", "1b", 0, 0, 0.5], ["V", "2d", "1/3", "2/3", 0.7489], ["O", "2d", "1/3", "2/3", 0.9815], ["O", "6g", 0.0897, 0.3331, 0.6757]], "relaxed_in": "r²SCAN", "starting_structure": "a calculated one from the Materials Cloud three-dimensional crystals database, as copied in the data set Massive Atomic Diversity"}, "values": {"stable_charges": null, "transition_levels": null, "formation_energy_with_fermi_level_at_valence_band_top_eV": null, "formation_energy_with_fermi_level_in_mid_gap_eV": null}, "ground_state": {"method": "r²SCAN", "program": "our DFT code", "energy_above_hull_meV_per_atom": 0, "magnetic_order": "none"}, "notes_on_the_results": {"notes": ["The band edges are HSE06's, by our DFT code, 4.4 eV apart. Aligned by the mean electrostatic potential, HSE06's valence-band top lies 0.80 eV below r²SCAN's, and its conduction-band bottom 0.43 eV above r²SCAN's, whose gap is 3.20 eV with the supercell's settings. Unless it is said below, a deep level stays put while those edges move, so its depth changes by that edge's shift.", "The defect's levels aren't settled, since at a charge of −2 a run didn't finish or didn't settle.", "The study goes on without counting those runs of the defect, so none of the numbers below is settled. That leaves no calculated state at a charge of −2, though one there may be stable. It may lie far lower, so any formation energy below may be far too high, and any charge beyond those that were calculated is a guess. As the Fermi level rises through the gap, the defect's charge goes from +1 to 0, then −1. (+1/0) lies 3.58 eV above the valence-band top and 0.84 eV below the conduction-band bottom. (0/−1) lies 3.76 eV above the valence-band top and 0.66 eV below the conduction-band bottom. A missing state could only deepen the donor level.", "At a charge of +1, it has 7 O at 2.41 to 2.86 Å, where Ag had 4 O at 2.33 to 2.42 Å. At a charge of 0, with one unpaired electron and 88% of the atoms' spin on one V, it has 7 O at 2.44 to 2.76 Å, where Ag had 4 O at 2.33 to 2.42 Å, and lies 0.3 Å off the site. At a charge of −1, with two unpaired electrons and 78% of the atoms' spin on two V, it has 7 O at 2.44 to 2.80 Å, where Ag had 4 O at 2.33 to 2.42 Å, and lies 0.3 Å off the site.", "Formation energy, not settled: 1.73 eV with the Fermi level in mid-gap (−0.49 eV at the valence-band top and 2.43 eV at the conduction-band bottom), with chemical potentials, counted from the elements at 0 K, of −7.16 eV for Sr and 0.00 eV for Ag, in equilibrium with elemental Ag, solid BaMg₂V₂O₈ from the Materials Project, solid Ba₂V₂O₇ from the Materials Project, solid Mg₂V₂O₇ from the Materials Project and solid SrAg₂V₄O₁₂ from the Materials Project. By these energies the crystal can't form from O₂ at 1000 K and 1 bar (−1.10 eV for O), so the growth that needs the least of that gas is taken, whether or not it is the best. Where the energy is below zero, the defect would form until it had moved the Fermi level.", "At a charge of 0 the defect can capture a hole from the valence-band top, which frees 3.58 eV. Its luminescence isn't settled, since its levels aren't, so these numbers are only for information. The atoms then move, by 2.8 amu^½ Å in mass-weighted distance, and give 0.86 eV to phonons, so the emission peaks at 2.72 eV. Of that relaxation, 0.22 eV is the correction for the cell's size, mostly for the ions' polarisation beyond it. The motion and its forces are only those within the cell. By the forces that set off that motion, the phonons' mean energy is 74 meV, and so the Huang–Rhys factor is 12. That makes the band 0.59 eV wide at half its height in the cold, and 0.63 eV at 300 K. The two states' parabolas cross 2.1 eV up, which is the classical barrier to capture without light. Any error in HSE06's gap passes into these energies.", "At a charge of −2 at least one starting structure didn't settle, or rearranged the whole cell, and is left out."], "on_the_method": {"known_error": "Twenty donors' levels were 0.15 eV from measured ones on average, but the seven deeper than 0.1 eV were 0.4 off and the worst 1.4; formation energies were 0.5 eV off for Schottky and Frenkel pairs, nearly all in halides, and a like calculation of neutral oxygen vacancies was 0.8 eV off."}}, "run_times": {"this_property": ["Our DFT code, r²SCAN single point (14 atoms, 4×4×4 k-mesh): 8 s on 4 vCPUs (AMD EPYC).", "Our DFT code, HSE06 single point with band energies (14 atoms, 24 k-points, bands at 2 k-points): 29 s on 16 vCPUs (AMD EPYC).", "Our DFT code, r²SCAN single point with band energies (14 atoms, 108 k-points, bands at 4 k-points): 10 s on 4 vCPUs (AMD EPYC).", "Our DFT code, r²SCAN DFPT Γ-point phonons, permittivity and Born charges with their ground state (14 atoms, 4×4×4 k-mesh, further k-points of its own for the field's response): 22 s on 16 vCPUs (AMD EPYC).", "Our DFT code, r²SCAN DFPT Γ-point phonons with their ground state (14 atoms, 192 k-points): 46 s on 16 vCPUs (AMD EPYC).", "pydefect, finite-size charge corrections, 21 runs: 2 to 3 s each on 4 vCPUs (AMD EPYC), summing to 51 s.", "Its runs, timed or not, include those on the perfect crystal, and any on an element, but not those behind its hull of competing phases."]}}